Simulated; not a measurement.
{"formula": "Zn3As2", "space_group": "P4_2/nmc", "property": "relaxed structure and ground state", "method": {"name": "revPBE+D3", "program": "dft", "in_general": "The crystal is relaxed with density functional theory in a plane-wave PAW code, using revPBE+D3, with spin. That is revPBE, a GGA functional, with the D3(BJ) correction for dispersion forces. DFT starts from a learned potential's guess (PET-MAD or PET-OMat) where that lies near the starting structure, and from the starting structure too where the guess goes far. A few collinear magnetic orders are tried wherever a moment survives, and the relaxation keeps the starting symmetry unless such an order lowers it. All this is at 0 K, for perfectly ordered crystals, without zero-point energy, spin–orbit coupling or a Hubbard U."}, "structure": {"origin_choice": 2, "cell": {"a": 8.236, "c": 11.588}, "sites": [["Zn", "8g", 0.25, 0.0247, 0.1382], ["Zn", "8g", 0.25, 0.5011, 0.3914], ["Zn", "8g", 0.25, 0.522, 0.8675], ["As", "4c", 0.75, 0.25, -0.0007], ["As", "4d", 0.25, 0.25, 0.4993], ["As", "8f", -0.003, 1.003, 0.25]], "relaxed_in": "revPBE+D3", "starting_structure": "a calculated one from the Materials Project", "before_relaxation": {"space_group": "P4_2/nmc", "origin_choice": 2, "cell": {"a": 8.327, "c": 11.736}, "sites": [["Zn", "8g", 0.25, 0.0304, 0.1362], ["Zn", "8g", 0.25, 0.5032, 0.3962], ["Zn", "8g", 0.25, 0.528, 0.8601], ["As", "4c", 0.75, 0.25, 0.0033], ["As", "4d", 0.25, 0.25, 0.4963], ["As", "8f", 0.0023, 0.9977, 0.25]]}}, "values": {"volume_Å3_per_atom": 19.65, "density_g_per_cm3": 5.85, "formation_energy_eV_per_atom": -0.024, "band_gap_eV": 0.0, "magnetic_order": "none"}, "notes_on_the_results": {"notes": ["Relaxed Zn₃As₂: space group P4_2/nmc, 40 atoms in the primitive cell, 19.65 Å³ per atom, 5.85 g/cm³", "Neighbours: Zn1 has 4 As (3 at 2.46 and 1 at 2.77 Å) and 4 Zn (1 at 2.94, 2 at 3.07 and 1 at 3.16 Å) [ZnAs₄ tetrahedron, uneven bonds, angles 104 to 116°]. Zn2 has 4 As (1 at 2.40, 1 at 2.42 and 2 at 2.65 Å) and 5 Zn (1 at 2.94, 2 at 3.06 and 2 at 3.07 Å) [ZnAs₄ tetrahedron, uneven bonds, angles 104 to 117°]. Zn3 has 4 As (1 at 2.43, 2 at 2.45 and 1 at 2.71 Å) and 3 Zn (2 at 3.06 and 1 at 3.16 Å) [ZnAs₄ tetrahedron, uneven bonds, angles 105 to 114°]. As1 has 6 Zn (2 at 2.40, 2 at 2.43 and 2 at 2.77 Å). As2 has 6 Zn (2 at 2.42, 2 at 2.46 and 2 at 2.71 Å). As3 has 6 Zn (2 at 2.45, 2 at 2.46 and 2 at 2.65 Å).", "Formation energy: −0.024 eV per atom, from hcp Zn (space group P6_3/mmc) and grey As (space group R-3m).", "Magnetism: no moments. No lower state came from starting with parallel spins.", "Band gap (revPBE+D3): none, or under 0.05 eV, as the valence and conduction bands touch or nearly do. They are at most 0.01 eV apart, and the search goes no further. The density of states at the Fermi level, averaged over about 0.1 eV, is under 0.02 per eV per atom."]}, "run_times": {"this_calculation": ["The learned potential PET-MAD, first guess at the structure, which DFT may not use (40 atoms): 9 s on 4 vCPUs (AMD EPYC).", "revPBE+D3 single point (40 atoms, 18 k-points, spin-polarised): 82 s on 4 vCPUs (AMD EPYC).", "revPBE+D3 single point, 4 runs (40 atoms): from 15 s (75 k-points, light settings) to 51 s (75 k-points, spin-polarised, light settings) on 16 vCPUs (AMD EPYC), summing to 1.9 min.", "revPBE+D3 relaxation (40 atoms, 64 k-points, 8 steps): 2.2 min on 16 vCPUs (AMD EPYC).", "revPBE+D3 single point with band energies, 4 runs (40 atoms, 64 k-points): from 20 s (bands at 8 k-points) to 95 s (bands at 124 k-points) on 16 vCPUs (AMD EPYC), summing to 3.2 min.", "s-dftd3, D3 dispersion energies at several volumes (40 atoms): 1 s on 4 vCPUs (AMD EPYC).", "Together these used 2.0 vCPU-hours."]}}